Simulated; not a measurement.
{"formula": "Nb5Mo4Pt", "space_group": "P4/mmm", "property": "optical response and colour of a metal", "method": {"name": "r²SCAN", "program": "dft", "known_error": "In our tests on 21 metals, its reflectance near 633 nm missed the measured one by 4 percentage points in the median, but by 19 to 28 in copper, TiN and AuAl₂, and in an earlier test by 38 in VN."}, "notes": ["The spectrum is that of independent particles, without local fields or spin–orbit coupling. The free electrons' damping isn't calculated, but taken as 0.1 eV. The transitions between bands are smeared by 0.1 eV, and their lifetimes, which would smooth peaks and dips, are left out.", "A reflectance is a flat surface's at normal incidence, and the colour is that of its mirror reflection in daylight. They and ε are means over polarisations. The film is free-standing and has that mean ε, and the sunlight is AM1.5G. The sphere is far smaller than the wavelength, and a value for a range is a mean over photon energy.", "The lowest plasmon is taken as the first energy at which ε₁ rises through zero with an ε₂ under 2, or under 5 if that zero is sharp. The strongest peak of energy loss can lie far higher. Over 8 eV ε₁ often grazes zero, so the plasmon can be many eV wide, and another zero could have counted. Its energy hasn't been tested against measurement."], "values": {"unscreened_plasma_energy_of_free_electrons_eV": 4.7, "least_unscreened_plasma_energy_over_polarisations_eV": 4.54, "polarisation_of_plasmon_and_onset": "none, as they are those of the mean ε", "lowest_plasmon_eV": 11.18, "interband_onset_eV": null, "reflectance_percent": {"450 nm": 57, "550 nm": 60, "633 nm": 65, "650 nm": 66}, "permittivity_at_633_nm": {"ε1": -8.7, "ε2": 29}, "interband_ε2": {"0.5 eV": 124, "0.75 eV": 83, "1 eV": 56, "1.25 eV": 52, "1.5 eV": 47, "2 eV": 28, "3 eV": 20, "5 eV": 18}, "plasmonic_quality_−ε1/ε2_at_633_nm": 0.3, "colour_CIELAB": {"L*": 82, "a*": 2, "b*": 4, "C*": 5}, "sunlight_absorbed_by_an_opaque_piece_percent": 33, "daylight_through_a_10_nm_film_percent": 17, "width_of_hyperbolic_range_eV": 0.0, "absorption_of_a_small_sphere_in_water_um2_per_um3": {"400 to 700 nm": 11, "700 to 1350 nm": 2.9}, "mean_interband_ε2_from_800_to_2500_nm": 67}, "structure": {"cell": {"a": 3.243, "c": 15.918}, "sites": [["Nb", "1a", 0, 0, 0], ["Nb", "2g", 0, 0, 0.2009], ["Nb", "2g", 0, 0, 0.3971], ["Mo", "2h", 0.5, 0.5, 0.1004], ["Mo", "2h", 0.5, 0.5, 0.3031], ["Pt", "1d", 0.5, 0.5, 0.5]], "relaxed_in": "r²SCAN", "starting_structure": "a calculated one from the Alexandria database"}, "ground_state": {"method": "r²SCAN", "program": "dft", "energy_above_hull_meV_per_atom": 47, "magnetic_order": "none"}, "notes_on_the_results": {"notes": ["The free electrons' plasma energy is 4.70 eV (4.8 across c and 4.5 along c). The mean ε₁ first rises through zero at 3.08 eV, but with an ε₂ of 20 that is too damped to count as a plasmon. The lowest zero that is sharp, or has little loss, is the plasmon at 11.18 eV.", "The mean ε₂ of the transitions between bands is already over 1 at 0.3 eV, the lowest energy that is looked at, so no onset is given. A clear window, in which it stays under 1 just above the plasmon, is looked for only where the plasmon lies under 5 eV.", "The absorption of a small sphere of it in water has no strong, clear peak between 0.5 and 5 eV, but rises to 27 μm² per μm³ by 5 eV. The sphere's plasmon needs ε₁ near −3.5 and a small ε₂.", "From 3.84 eV to 4.13 eV, ε₁ is negative for one polarisation and positive for another, and that is the widest of several such stretches. But to count as hyperbolic it has to be larger in size than ε₂ in both, and no such range is 0.05 eV wide. Within that stretch it comes nearest at 4.01 eV, where ε is −1.6 + 22i across c and 1.6 + 21i along c."]}, "run_times": {"this_property": ["r²SCAN single point with independent-particle optics (10 atoms, 507 k-points, 172 bands, k·p interpolation between the k-points): 3.1 min on 4 vCPUs (AMD EPYC)."]}}